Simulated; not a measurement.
{"formula": "ThS2", "space_group": "Pnma", "property": "relaxed structure and ground state", "method": {"name": "RPBE", "program": "dft", "in_general": "The crystal is relaxed with density functional theory in a plane-wave PAW code, using RPBE, a GGA functional, with spin. DFT starts from a learned potential's guess (PET-MAD or PET-OMat) where that lies near the starting structure, and from the starting structure too where the guess goes far. A few collinear magnetic orders are tried wherever a moment survives, and the relaxation keeps the starting symmetry unless such an order lowers it. All this is at 0 K, for perfectly ordered crystals, without zero-point energy, spin–orbit coupling, a Hubbard U or long-range dispersion forces."}, "notes": ["Thorium has no stable isotope, so this crystal is radioactive."], "values": {"volume_Å3_per_atom": 23.14, "density_g_per_cm3": 7.09, "formation_energy_eV_per_atom": -1.903, "band_gap_eV": 1.27, "least_direct_gap_eV": 1.27, "magnetic_order": "none"}, "structure": {"cell": {"a": 7.323, "b": 4.354, "c": 8.708}, "sites": [["Th", "4c", 0.2518, 0.25, 0.1135], ["S", "4c", 0.3611, 0.25, 0.4272], ["S", "4c", 0.4755, 0.25, 0.8368]], "relaxed_in": "RPBE", "starting_structure": "a measured one from the Crystallography Open Database", "before_relaxation": {"space_group": "Pnma", "cell": {"a": 7.267, "b": 4.273, "c": 8.615}, "sites": [["Th", "4c", 0.2474, 0.25, 0.1198], ["S", "4c", 0.3597, 0.25, 0.4302], ["S", "4c", 0.4703, 0.25, 0.8338]]}}, "measured": ["Measured at an unlisted temperature: a = 7.267 Å, b = 4.273 Å and c = 8.615 Å (Zeitschrift für Naturforschung A 39, 778, 1984; COD 7222862). The relaxed volume is 3.8% larger. In the measured cell, the relaxed fractional coordinates put every atom within 0.07 Å of its measured place."], "notes_on_the_results": {"notes": ["Relaxed ThS₂: space group Pnma, 12 atoms in the primitive cell, 23.14 Å³ per atom, 7.09 g/cm³", "Neighbours: Th has 9 S (7 at 2.84 to 2.99 and 2 at 3.36 Å). S1 has 4 Th (2 at 2.84, 1 at 2.85 and 1 at 2.88 Å). S2 has 5 Th (1 at 2.91, 2 at 2.99 and 2 at 3.36 Å).", "Formation energy: −1.903 eV per atom, from fcc Th (space group Fm-3m) and orthorhombic S₈ (space group Fddd).", "Magnetism: no moments survive from a start with parallel spins.", "Band gap (RPBE): 1.27 eV, direct, at Γ."]}, "run_times": {"this_calculation": ["RPBE single point, 2 runs (12 atoms): 8 s (32 k-points, spin-polarised) and 8 s (144 k-points) on 4 vCPUs (AMD EPYC).", "RPBE relaxation (12 atoms, 72 k-points, 5 steps): 13 s on 4 vCPUs (AMD EPYC).", "RPBE single point with band energies, 2 runs (12 atoms, 32 k-points): 6 s (bands at 14 k-points) and 12 s (bands at 69 k-points) on 4 vCPUs (AMD EPYC).", "Together these used 3.1 vCPU-minutes."]}}